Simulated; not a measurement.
{"formula": "Cs2TlNiOF5", "space_group": "I4mm", "property": "effective masses", "method": {"name": "r²SCAN+U without spin–orbit coupling or phonons, as the bare bands' conductivity masses, averaged over each edge's carriers at 300 K", "program": "The DFT code and BoltzTraP2 26.3.1", "known_error": "We have no test on magnets, whose masses depend strongly on the functional and the U."}, "notes": ["A carrier's mass is the harmonic mean over directions.", "The distance to the next band is the least at one k-point, among the states within 0.1 eV of the edge.", "The moments are held in their order, which a real crystal may have lost at 300 K. Another order, even of nearly the same energy, can halve or double a heavy mass.", "Values are capped at 50 mₑ. A heavier mass is only rough, and the interpolation's noise can make it far too light.", "These masses can depend strongly on the U, and with the same U two codes differed by a quarter in one of our tests. Real carriers in such a crystal may hop as small polarons, which are left out.", "The remaining notes are on the crystal's structure and ground state.", "In our tests on five chlorides and bromides, the gap in r²SCAN with a U was up to 1.5 eV too narrow. We have tested no fluoride, whose gap may be several eV too narrow.", "r²SCAN+U can choose the wrong magnetic order, or give one to a crystal that really has none."], "structure": {"cell": {"a": 6.222, "c": 8.889}, "sites": [["Cs", "4b", 0, 0.5, 0], ["Tl", "2a", 0, 0, 0.2283], ["Ni", "2a", 0, 0, 0.7828], ["O", "2a", 0, 0, 0.0066], ["F", "2a", 0, 0, 0.4596], ["F", "8c", 0.2263, 0.2263, 0.7533]], "relaxed_in": "r²SCAN+U (U = 2.4 eV on Ni)", "starting_structure": "a calculated one from the Alexandria database"}, "values": {"electron_mass_mₑ": 0.65, "electron_masses_by_direction_mₑ": {"in the ab plane": 0.82, "along c": 0.46}, "electron_density_of_states_mass_mₑ": 0.65, "effective_density_of_conduction_states_at_300_K_per_cm3": 1.3e+19, "distance_to_the_next_conduction_band_of_its_spin_eV": 0.92, "hole_mass_mₑ": 2.8, "hole_masses_by_direction_mₑ": {"in the ab plane": 1.9, "along c": "over 50"}, "hole_density_of_states_mass_mₑ": 11, "effective_density_of_valence_states_at_300_K_per_cm3": 8.9e+20, "distance_to_the_next_valence_band_of_its_spin_eV": 0.0}, "ground_state": {"method": "r²SCAN+U", "program": "dft", "energy_above_hull_meV_per_atom": 108, "magnetic_order": "antiferromagnetic"}, "notes_on_the_results": {"notes": ["Holes: 1.91 mₑ in the ab plane and 51 along c, with a harmonic mean of 2.82. Their density-of-states mass, with all bands and valleys, is 10.8 mₑ. Two bands of one spin meet at the edge, to within 5 meV.", "The magnetic cell is twice as large as the crystal's primitive cell. That folds the bands, so the next band can be the same one, brought from another wavevector."]}, "run_times": {"this_property": ["r²SCAN+U single point with band energies, 7 runs (20 atoms, 108 k-points, spin-polarised): from 17 s (bands at 26 k-points) to 3.5 min (bands at 320 k-points) on 16 vCPUs, summing to 9.8 min.", "BoltzTraP2, band interpolation and Boltzmann transport (20 atoms, 10 bands, 391 irreducible k-points): 8 s on 4 vCPUs (AMD EPYC).", "Together these used 2.6 vCPU-hours."]}}